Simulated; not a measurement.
{"formula": "Ra4La2RuSbO12", "space_group": "R-3m", "property": "Mössbauer parameters", "of": {"nucleus": "99Ru"}, "method": {"name": "r²SCAN", "program": "dft", "known_error": "In our tests its isomer shifts missed 11 measured ones by 0.06 mm/s on average, of a range of 1.9."}, "notes": ["The parameters are for atoms at rest. Velocities are for the γ ray of 89.4 keV. The coupling is eQVzz, for the excited level's tabulated quadrupole moment Q of +231 mb (Stone, IAEA, INDC(NDS)-0833, 2021).", "The hyperfine field rests on the calculated magnetic order, leaves out its orbital and dipolar parts, which can be as large, and isn't given as a value. In our tests on two oxides, with parallel spins, it was 0.9 and 2.9 times the measured one.", "The isomer shift is against Ru metal, from the density at the nucleus by a straight line that is fitted to the measured shifts of 11 sites. Four of those are complex ions, which we calculated in salts of our own choice. We haven't compared this nucleus's calculated couplings with measured ones.", "Spin–orbit coupling is left out, which can move the gradients at and beside Sb. In our tests it moved some heavy elements' by next to nothing, and Bi's in Bi₂Se₃ by over half.", "The gradients are those of the magnetic state, whose order, uneven filling of the orbitals or slight distortion can give a site a gradient or an asymmetry that the structure's symmetry forbids.", "The gradient at Ru depends on how its open d shell is filled, which spin–orbit coupling, left out here, can change. In our tests on four salts of Fe with nearly degenerate d orbitals, the splittings were mostly 1.6 to 3 times too large.", "The remaining notes are on the crystal's structure and ground state.", "Nearly all the compounds of Ra from which the hull is built are copies of like elements' compounds, so a missing competing phase is likelier than usual.", "The magnetic orders were compared without spin–orbit coupling, which is strong on Ru, and can change which is lowest.", "r²SCAN can choose the wrong magnetic order, or give one to a crystal that really has none."], "caution": "The crystal's structure or ground state is in some doubt; see the notes after the results.", "structure": {"cell": {"a": 6.148, "c": 30.117}, "sites": [["Ra", "6c", 0, 0, 0.1237], ["Ra", "6c", 0, 0, 0.3738], ["La", "6c", 0, 0, 0.2502], ["Ru", "3a", 0, 0, 0], ["Sb", "3b", 0, 0, 0.5], ["O", "18h", 0.1511, 0.8489, 0.9624], ["O", "18h", 0.153, 0.847, 0.4616]], "relaxed_in": "r²SCAN", "starting_structure": "a guess, made by putting other elements into another crystal's structure, with its cell estimated from like compounds, by learned potentials and a fit to DFT's volumes"}, "values": {"sites": {"Ru": {"isomer_shift_mm_per_s": 0.07, "quadrupole_coupling_mm_per_s": 0.01, "Vzz_1e21_V_per_m2": 0.159, "asymmetry": 0.36, "Vzz_axis": "at 42° to its shortest bond (to O)", "contact_hyperfine_field_T": null}}}, "ground_state": {"method": "r²SCAN", "program": "dft", "energy_above_hull_meV_per_atom": 1, "magnetic_order": "antiferromagnetic"}, "notes_on_the_results": {"notes": ["At Ru the calculation gives a contact hyperfine field of size 49.9 T.", "By Löwdin's projections, Ru's d orbitals hold 5.93 electrons, and dxy + dx²−y² − (dxz + dyz)/2 − dz² is 0.00, with z along the axis of Vzz. These counts move charge from anions to cations, so they compare only between sites with like neighbours, and to about 0.03 electron. A positive imbalance makes Vzz more positive, but uneven p orbitals, which aren't counted, often outweigh it.", "The remaining notes are on the crystal's structure and ground state.", "The crystal's relaxation began in space group P-1 with 20 atoms in the primitive cell, and ended within 0.03 Å of the higher symmetry of space group R-3m.", "A non-collinear magnetic order, of which none was calculated, is likely to be lower.", "Without a U, the gap in r²SCAN of a compound with moments on an open d shell can be several times too narrow."]}, "run_times": {"this_property": ["r²SCAN single point with electric field gradients (40 atoms, 54 k-points, spin-polarised): 86 s on 16 vCPUs (Intel Xeon).", "r²SCAN single point (40 atoms, 54 k-points, spin-polarised): 1.7 min on 16 vCPUs (Intel Xeon).", "Together these used 50 vCPU-minutes."]}}